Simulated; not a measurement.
{"formula": "Ba3MoO6", "space_group": "C2/m", "property": "electronic permittivity and Born charges", "method": {"name": "HSE06 perturbation theory, with the ions held, on the structure from r²SCAN", "program": "dft", "known_error": "In our tests of HSE06 on 19 crystals without moments, the electronic permittivity was typically 2% from the measured one, and at worst 35% too low."}, "notes": ["The indices and the reflectance, at normal incidence, hold well below the gap and above the vibrations, and the polarisability is by Clausius and Mossotti's relation. A single permittivity is a mean over directions, and the single index and the reflectance follow from the mean electronic permittivity. The principal indices are listed lowest first, and the birefringence is their spread.", "Tensors have x along a and y in the plane of a and b, and a Born tensor is that of the atom at its site's listed position, with a row for each direction of the field. An element's sites are numbered in the structure's order.", "The structure's stability wasn't tested in HSE06.", "The remaining notes are on the crystal's structure and ground state.", "The gap in r²SCAN is typically 20 to 30% too narrow, by our tests."], "values": {"electronic_permittivity": 4.2, "refractive_index": 2.05, "principal_refractive_indices": [2.042, 2.048, 2.061], "birefringence": 0.019, "reflectance_below_the_gap": 0.119, "electronic_polarisability_Å3_per_formula_unit": 20.8, "electronic_permittivity_tensor": [[4.22, 0, 0.04], [0, 4.2, 0], [0.04, 0, 4.2]], "born_charges_e": [{"site": "Ba1", "mean": 3.31, "tensor": [[3.11, 0, -0.42], [0, 3.1, 0], [0.39, 0, 3.72]]}, {"site": "Ba2", "mean": 2.73, "tensor": [[2.69, 0, 0.05], [0, 2.81, 0], [-0.2, 0, 2.68]]}, {"site": "Mo", "mean": 7.74, "tensor": [[8.06, 0, 0.03], [0, 7.7, 0], [0.34, 0, 7.46]]}, {"site": "O1", "mean": -2.74, "tensor": [[-2.87, 0, -1.41], [0, -1.62, 0], [-1.44, 0, -3.73]]}, {"site": "O2", "mean": -2.76, "tensor": [[-2.7, 1.16, 0.78], [1.14, -3.29, -0.86], [0.63, -0.79, -2.27]]}]}, "structure": {"cell": {"a": 10.503, "b": 6.091, "c": 6.315, "beta": 123.38}, "sites": [["Ba", "2a", 0, 0, 0], ["Ba", "4i", 0.243, 0, 0.7272], ["Mo", "2d", 0, 0.5, 0.5], ["O", "4i", 0.2956, 0, 0.1996], ["O", "8j", 0.0588, 0.2769, 0.3523]], "relaxed_in": "r²SCAN", "starting_structure": "a calculated one from the Alexandria database"}, "ground_state": {"method": "r²SCAN", "program": "dft", "energy_above_hull_meV_per_atom": 26, "magnetic_order": "none"}, "run_times": {"this_property": ["HSE06 single point (10 atoms, 3×3×3 k-mesh): 19 s on 16 vCPUs (AMD EPYC).", "HSE06 DFPT permittivity and Born charges with their ground state (10 atoms, 3×3×3 k-mesh, 4×4×4 k-mesh for the field's response in a reduced basis, 2×2×2 k-mesh for the exact exchange in that response): 8.6 min on 16 vCPUs (AMD EPYC).", "Together these used 2.4 vCPU-hours."]}}